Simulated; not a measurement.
{"formula": "ZnSiAsP", "space_group": "I2_12_12_1", "property": "refractive index and optical absorption", "method": {"name": "r²SCAN by independent particles, moved to HSE06's gap, without excitons, local fields, phonons or spin–orbit coupling", "program": "dft", "known_error": "In our tests on 54 crystals with direct gaps over 1.2 eV, it missed the refractive index measured below the gap by 3% on average, while Abbe numbers were about a quarter too high, and absorption near the edge was often only half the measured."}, "notes": ["The onsets share the error of HSE06's gap. In our tests on 150 semiconductors to which it gave 1 to 4 eV, HSE06 missed the measured gap by 0.3 eV on average, and was up to about 1 eV too narrow in ionic ones.", "The remaining notes are on the crystal's structure and ground state.", "The gap in r²SCAN is typically 20 to 30% too narrow, by our tests."], "caution": "Some of these results are doubtful; see the notes after them.", "structure": {"cell": {"a": 5.471, "b": 5.51, "c": 10.693}, "sites": [["Zn", "4c", 0, 0.25, 0.1175], ["Si", "4c", 0, 0.25, 0.6213], ["As", "4a", 0.2601, 0, 0.25], ["P", "4b", 0.25, 0.5197, 0]], "relaxed_in": "r²SCAN", "starting_structure": "a calculated one from the Materials Project"}, "values": {"refractive_index_at_long_wavelengths": 3.11, "electronic_permittivity": 9.67, "refractive_index_at_589_nm": 3.47, "refractive_index_at_589_nm_by_polarisation": {"along a": 3.46, "along b": 3.45, "along c": 3.51}, "birefringence_at_long_wavelengths": 0.024, "birefringence_at_589_nm": 0.056, "abbe_number": null, "onset_of_direct_absorption_at_1_per_μm_eV": 2.74, "onset_above_band_gap_eV": 0.92, "onset_of_direct_absorption_at_10_per_μm_eV": 3.09, "direct_absorption_at_589_nm_per_μm": 0.025, "efficiency_of_an_ideal_solar_cell_0.5_μm_thick_by_direct_absorption_percent": 5.9}, "ground_state": {"method": "r²SCAN", "program": "dft", "energy_above_hull_meV_per_atom": 8, "magnetic_order": "none"}, "notes_on_the_results": {"notes": ["Every transition is moved up by 0.38 eV, which makes the least direct gap 1.87 eV, as in HSE06. The band gap in HSE06 is 1.81 eV, and without phonons nothing is absorbed between the two.", "The transition across r²SCAN's least direct gap, at Γ, is weak: its Kane energy 2|p|²/m is 0.03 eV, as a mean over polarisations (0.00 along a, 0.00 along b and 0.10 along c). The first transition at that point whose mean Kane energy is 1 eV or more lies 0.93 eV higher.", "Direct absorption that is under 1 per μm, but can still matter in a thick piece, begins at the least direct gap of 1.87 eV.", "Some polarisation reaches 1 per μm at 2.70 eV, and at 2.79 eV all of them do, a spread of 0.08 eV. By axis, it is first reached at 2.70 eV along a, 2.79 eV along b and 2.73 eV along c.", "Up to 9 eV, the mean ε₂, smoothed, has a peak of 20 at 4.6 eV.", "Light of 589 nm lies above the direct gap, so the index there is the real part of a complex one, which we haven't tested and which can change fast with the wavelength. The mean index rises by 0.3786 from 656 to 486 nm, for an Abbe number of 6.5, which doesn't count, since the crystal absorbs at or near those wavelengths.", "Sunlight (AM1.5G) offers 19.3 mA/cm² above the band gap of 1.81 eV, of which a film 500 nm thick on a mirror, with no reflection at its front, absorbs 4.3. With only the radiative loss of a perfect absorber with that gap, a film's efficiency would be 5.9%."]}, "run_times": {"this_property": ["HSE06 single point with band energies (8 atoms, 5×5×5 k-mesh, bands at 3 k-points): 44 s on 16 vCPUs (AMD EPYC).", "r²SCAN single point with independent-particle optics, 2 runs (8 atoms, 5×5×5 k-mesh): 10 s (1 k-point for the optics, 12 empty bands) and 1.9 min (32 empty bands) on 4 vCPUs (AMD EPYC).", "Together these used 20 vCPU-minutes."]}}